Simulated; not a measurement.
{"material": "amorphous Ge₄₃Se₅₇", "family": "infrared chalcogenide glasses", "design": {"base": "Se", "second": "Ge", "second_percent": 43, "third": null, "third_percent": 0, "fourth": null, "fourth_percent": 0}, "nominal_atomic_percent": {"Ge": 43.0, "Se": 57.0}, "method": "One cell of this glass, which learned potentials quenched from the melt and DFT then relaxed. One cell's values scatter about the glass's. The melts were cooled under a load, which was chosen to bring six trial glasses near their measured densities. So fast a quench leaves more disorder than a real glass has, and the composition may really crystallise or unmix. VASP then calculated the cells in r²SCAN+rVV10 at one k-point, without spin. A cell counts as relaxed if no force is over 0.15 eV/Å. A learned potential proposes how the ions follow a strain or a field, and directions in which it slides are pinned. That can leave one cell's modulus a fifth too high. The moduli are Voigt's averages, an upper bound. Neighbours are counted within 0.4 Å of the sum of their covalent radii but not across four-membered rings, and their means are over the atoms. The mean bond length averages each kind of bond's median. The formation energy is from the elements' crystals and molecules, whose runs had their own cutoff and k-meshes, with no correction. The electrons' responses are plain r²SCAN's. The spectrum is of independent electrons on a finer mesh, with the empty bands raised by HSE06's shift. Tauc's line is fitted where α is 100,000 to 400,000 per cm. The index is at 1550 nm, from that spectrum alone. The index leaves out the defects' absorption, below the Tauc gap or under 0.25 eV in r²SCAN. A nearly gapless cell's index can be a fifth from the others'.", "check_against_measurements": {"summary": "Against measurements on chalcogenide films and glasses, this method's mean error, and its root-mean-square error in a change, were: density 3% low and 4% (32 cases, and 1 with no value); Young's modulus 14% low and 20% (32 cases); index 7% high and 11% (18 cases); dielectric constant κ 4% high and 24% (8 cases, and 2 with no value); Tauc gap 22% low and 29% (27 cases). Over amorphous materials of all sorts, they were 1% high and 2% for 50 bond lengths, and 1% high and 13% for 53 coordination numbers. Between like materials the Tauc gap did no better than predicting no change. There were too few cases to judge dielectric constant κ. No formation energy or thermal conductivity was compared.", "properties": {"density": {"bar": "met", "least_change_taken_as_resolved": "10%"}, "Young's modulus": {"bar": "missed, with an error in a change of 20%, against a bar of 13% and 44% for predicting no change", "least_change_taken_as_resolved": "22%"}, "refractive index": {"bar": "missed, with an error in a change of 11%, against a bar of 3.5% and 22% for predicting no change", "least_change_taken_as_resolved": "13%"}, "mean bond length": {"bar": "missed, with an error in a change of 2.7% among films, against a bar of 2% and 22% for predicting no change", "least_change_taken_as_resolved": "4%"}, "mean coordination number": {"bar": "missed, with an error in a change of 13% (15% among films), against a bar of 10% and 69% for predicting no change", "least_change_taken_as_resolved": "17%"}}, "failed": {"Tauc gap, between like materials": "an error in a change of 29%, against a bar of 9% and 24% for predicting no change"}}, "atoms_in_the_cell": {"Ge": 43, "Se": 57}, "density_g_per_cm3": 4.489, "youngs_modulus_gpa": 24.505, "mean_coordination": 2.82, "mean_bond_length_angstrom": 2.439, "formation_energy_ev_per_atom": -0.152, "static_dielectric_constant": 15.033, "refractive_index": 3.013, "tauc_gap_ev": 1.031, "bulk_modulus_gpa": 17.124, "shear_modulus_gpa": 9.713, "electronic_dielectric_constant": 8.592, "hse06_gap_between_levels_at_gamma_ev": 1.17, "failures": [], "structure_from_the_learned_potential": {"cubic_cell_side_angstrom": 13.99, "positions_angstrom": {"Ge": [[2.437, 5.64, 9.896], [8.635, 10.837, 3.407], [11.45, 9.918, 1.743], [2.407, 2.796, 4.714], [12.494, 3.214, 5.673], [11.353, 5.911, 7.843], [2.44, 0.374, 7.454], [6.954, 4.67, 2.412], [0.465, 1.364, 8.65], [5.412, 6.04, 7.688], [4.957, 11.8, 11.941], [2.461, 9.496, 0.175], [1.134, 2.115, 1.424], [2.743, 8.119, 6.904], [13.362, 0.328, 1.656], [9.549, 1.079, 5.319], [6.562, 5.543, 13.98], [0.197, 4.986, 13.134], [13.644, 1.521, 12.158], [5.38, 11.842, 1.422], [3.335, 2.943, 11.606], [10.38, 10.169, 10.896], [8.293, 6.389, 9.901], [6.47, 9.131, 9.388], [3.71, 10.464, 4.246], [6.251, 7.869, 1.835], [8.031, 2.873, 13.942], [9.947, 7.441, 3.472], [0.06, 8.822, 8.291], [2.056, 12.439, 5.93], [7.352, 13.989, 8.548], [9.456, 13.737, 2.091], [0.158, 11.924, 1.492], [4.167, 5.71, 4.166], [9.612, 12.824, 8.874], [4.298, 13.453, 8.857], [7.356, 13.366, 12.948], [11.164, 3.303, 1.97], [0.272, 10.469, 3.556], [8.859, 3.34, 8.34], [10.938, 10.198, 6.402], [12.067, 1.678, 7.629], [0.069, 8.277, 11.557]], "Se": [[8.514, 2.68, 2.354], [11.673, 4.678, 3.986], [10.97, 11.816, 3.121], [10.976, 13.519, 6.933], [7.627, 1.821, 6.924], [9.594, 4.802, 6.637], [2.033, 5.117, 4.991], [5.711, 3.172, 13.704], [4.102, 6.601, 2.001], [0.106, 6.683, 9.744], [3.903, 1.814, 6.264], [4.169, 7.826, 9.026], [4.889, 7.478, 5.631], [9.506, 8.716, 1.325], [0.169, 4.312, 1.431], [12.171, 7.99, 6.824], [8.081, 13.42, 4.206], [12.092, 0.574, 13.661], [13.847, 11.603, 5.636], [5.023, 13.841, 13.216], [13.36, 4.652, 7.441], [1.856, 1.481, 13.145], [7.262, 7.828, 11.406], [12.735, 8.65, 3.274], [12.712, 10.736, 13.94], [2.249, 9.016, 11.721], [11.674, 1.103, 3.207], [7.587, 7.394, 7.836], [3.216, 2.249, 2.516], [0.336, 1.742, 4.943], [7.36, 4.193, 9.96], [7.2, 11.815, 11.122], [10.625, 2.261, 9.486], [3.306, 11.79, 10.284], [12.86, 3.714, 11.627], [4.925, 10.006, 13.58], [8.853, 1.147, 12.536], [7.862, 11.895, 0.761], [13.95, 13.902, 10.453], [9.382, 10.422, 8.487], [10.681, 6.364, 10.096], [2.015, 3.109, 9.443], [3.562, 10.531, 6.676], [10.628, 12.693, 10.97], [8.963, 4.944, 13.434], [9.05, 9.161, 5.24], [5.971, 12.468, 7.412], [5.706, 1.089, 9.929], [5.845, 10.01, 3.322], [13.118, 7.123, 13.413], [3.111, 12.708, 3.797], [2.064, 8.91, 3.635], [2.513, 5.255, 12.446], [2.12, 12.003, 0.247], [5.626, 3.841, 4.284], [7.554, 6.668, 3.7], [12.918, 10.021, 10.313]]}}, "structure_relaxed_by_dft": {"cubic_cell_side_angstrom": 14.129, "positions_angstrom": {"Ge": [[2.55, 6.117, 10.595], [8.694, 11.055, 3.564], [11.563, 9.976, 1.823], [2.383, 2.791, 4.68], [12.447, 3.114, 5.698], [11.489, 5.841, 7.827], [2.358, 0.54, 7.529], [7.07, 4.75, 2.462], [0.59, 2.015, 8.671], [5.339, 6.088, 7.807], [4.938, 11.993, 12.035], [2.441, 9.535, 0.092], [1.181, 2.11, 1.313], [2.748, 8.277, 6.992], [13.537, 0.345, 1.55], [9.654, 1.0, 5.431], [6.713, 5.642, 14.118], [0.126, 5.02, 13.341], [13.967, 1.554, 12.2], [5.375, 11.943, 1.347], [3.73, 3.119, 11.397], [10.485, 10.339, 11.183], [8.444, 6.293, 9.849], [6.804, 9.168, 9.317], [3.723, 10.629, 4.278], [6.43, 7.982, 2.043], [8.101, 2.886, 14.092], [10.049, 7.627, 3.806], [14.123, 8.77, 8.431], [2.045, 12.637, 6.033], [7.459, 0.189, 9.108], [9.675, 13.803, 2.042], [0.146, 12.049, 1.539], [4.216, 5.773, 4.198], [9.48, 12.743, 8.819], [4.154, 13.77, 9.005], [7.447, 13.447, 13.152], [11.285, 3.343, 1.909], [0.294, 10.584, 3.612], [9.062, 3.232, 8.326], [11.046, 10.208, 6.764], [12.306, 1.34, 7.639], [14.041, 8.205, 11.687]], "Se": [[8.517, 2.712, 2.381], [11.739, 4.644, 3.967], [11.059, 11.891, 3.194], [10.931, 13.477, 6.836], [7.766, 1.713, 7.018], [9.707, 4.786, 6.64], [2.078, 5.135, 4.979], [5.813, 3.323, 13.771], [4.259, 6.732, 2.052], [0.102, 6.633, 9.851], [3.926, 1.732, 6.148], [4.201, 8.012, 9.013], [4.873, 7.52, 5.729], [9.682, 8.658, 1.497], [14.063, 4.172, 1.466], [12.27, 7.93, 6.842], [8.184, 13.542, 4.121], [12.384, 0.481, 13.607], [14.016, 11.655, 5.717], [5.117, 13.948, 13.468], [13.488, 4.65, 7.343], [1.987, 1.578, 13.233], [7.457, 7.788, 11.35], [12.914, 8.757, 3.344], [12.81, 10.832, 0.029], [2.083, 9.074, 11.773], [11.804, 1.086, 3.071], [7.659, 7.274, 7.801], [3.228, 2.34, 2.465], [0.281, 1.776, 4.81], [7.573, 4.08, 9.983], [7.201, 12.024, 11.225], [10.852, 2.189, 9.437], [3.209, 12.055, 10.476], [13.128, 3.729, 11.684], [4.896, 10.114, 13.594], [8.953, 1.094, 12.752], [7.906, 11.914, 0.774], [0.127, 0.207, 10.318], [9.504, 10.139, 8.828], [10.839, 6.274, 10.072], [2.529, 3.808, 9.407], [3.606, 10.73, 6.702], [10.778, 12.791, 10.827], [9.07, 4.952, 13.54], [9.066, 9.463, 5.48], [5.999, 12.868, 7.789], [5.158, 1.321, 10.312], [5.887, 10.167, 3.408], [12.959, 7.062, 13.473], [3.038, 12.866, 3.84], [2.117, 9.052, 3.585], [2.387, 5.437, 13.083], [2.095, 12.045, 0.247], [5.694, 3.926, 4.303], [7.694, 6.699, 3.895], [12.958, 9.99, 10.499]]}}, "run_times": ["melt and quench on a learned NEP in LAMMPS, and an anneal on PET-MAD-S 1.6, 6 runs (100 atoms): 814 to 898 s each on 4 vCPUs (Intel Xeon).", "r²SCAN+rVV10 relaxation in VASP, 6 runs (100 atoms): 328 to 1,260 s each on 16 vCPUs (AMD EPYC, Intel Xeon).", "r²SCAN response to a field in VASP, 4 runs (100 atoms): 1,115 to 2,307 s each on 16 vCPUs (AMD EPYC, Intel Xeon).", "r²SCAN+rVV10 force constants in VASP, 4 runs (100 atoms): 398 to 4,824 s each on 16 vCPUs (AMD EPYC, Intel Xeon).", "r²SCAN+rVV10 elastic constants in VASP, 6 runs (100 atoms): 654 to 1,059 s each on 16 vCPUs (AMD EPYC, Intel Xeon).", "HSE06 levels in VASP, 4 runs (100 atoms): 117 to 226 s each on 16 vCPUs (AMD EPYC, Intel Xeon).", "r²SCAN optical spectrum in VASP, 4 runs (100 atoms): 336 to 565 s each on 16 vCPUs (AMD EPYC, Intel Xeon)."]}